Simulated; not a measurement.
{"formula": "CsAg2CeF8", "space_group": "I422", "property": "electric field gradients and quadrupole couplings", "method": {"name": "r²SCAN", "program": "dft", "known_error": "In our tests on 74 crystals, none a known magnet or with a U, 83 quadrupole couplings lay typically 10% from the measured ones, but small ones can be far off, and in four salts with nearly degenerate d orbitals Fe's Mössbauer splittings were mostly 1.6 to 3 times too large."}, "notes": ["The gradients are for atoms at rest. Vzz is the tensor's principal value of largest size. A coupling is the size of eQVzz/h, for the isotope's tabulated quadrupole moment Q (Stone, IAEA, INDC(NDS)-0833, 2021).", "Spin–orbit coupling is left out, which can move the gradients at and beside Ce. In our tests it moved some heavy elements' by next to nothing, and Bi's in Bi₂Se₃ by over half.", "The gradients are those of the magnetic state, whose order, uneven filling of the orbitals or slight distortion can give a site a gradient or an asymmetry that the structure's symmetry forbids. Where it makes a site's atoms differ, the largest is given. An NQR line leaves out the hyperfine field of that order, which would split it.", "The remaining notes are on the crystal's structure and ground state.", "r²SCAN leaves the 4f electron of trivalent Ce at the Fermi level, which can make an insulator a metal. A partly filled 4f shell has several states in r²SCAN, and a calculation can end in one that is up to 0.1 eV per atom above the lowest.", "Without a U, r²SCAN can turn an insulating oxide or halide with moments into a metal.", "r²SCAN can give a metal moments that are too large, or that the real one lacks, and can choose the wrong order."], "caution": "Some of these results are doubtful; see the notes after them.", "values": {"sites": {"Cs": {"Vzz_1e21_V_per_m2": 12.8, "asymmetry": 0.0, "Vzz_axis": "along c", "isotope": "133Cs", "quadrupole_coupling_size_MHz": 1.06, "highest_NQR_line_MHz": 0.227}, "Ag": {"Vzz_1e21_V_per_m2": 1.8, "asymmetry": 0.31}, "Ce": {"Vzz_1e21_V_per_m2": null}, "F": {"Vzz_1e21_V_per_m2": 8.19, "asymmetry": 0.15}}}, "structure": {"cell": {"a": 6.237, "c": 10.766}, "sites": [["Cs", "2a", 0, 0, 0], ["Ag", "4d", 0, 0.5, 0.25], ["Ce", "2b", 0, 0, 0.5], ["F", "16k", 0.1345, 0.2739, 0.6167]], "relaxed_in": "r²SCAN", "starting_structure": "a calculated one, made by putting other elements into a structure from the Materials Project or the Crystallography Open Database and relaxing it with the learned potential PET-OMat"}, "ground_state": {"method": "r²SCAN", "program": "dft", "energy_above_hull_meV_per_atom": 46, "magnetic_order": "ferromagnetic", "kind_of_order_is_decided_in_this_method": false}, "notes_on_the_results": {"notes": ["In 10²¹ V/m², Vzz comes out as +9.13 (asymmetry 0.00) at Ce. That isn't given as a value, since the f shell may be partly filled, and this calculation can't be relied on for which of its orbitals are filled.", "At Ag and F, a coarser mesh of k-points may change the gradient by up to a quarter, or by 0.04 × 10²¹ V/m² where it is small.", "The remaining notes are on the crystal's structure and ground state.", "The magnetic order is undecided, since the lowest states are too close to rank with confidence.", "The ground state's Fermi level lies about 0.1 eV above a gap of about 0.5 eV, with 1 electron between them for every 12 atoms, and about 0.1 eV below a gap of about 0.7 eV, with 1 hole between them for every 12 atoms."]}, "run_times": {"this_property": ["r²SCAN single point with electric field gradients, 2 runs (12 atoms, spin-polarised): 36 s (432 k-points) and 63 s (864 k-points) on 16 vCPUs (Intel Xeon)."]}}